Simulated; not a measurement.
{"series": "The ions of MoOClₙ, in the gas", "what_changes": "the number of Cl ligands, n", "about": "These values are gathered from the members' own records, and the series may have further members that aren't given here. A pair of members is compared in the methods that have both. The methods disagree on it if two put it in opposite orders, each by more than any stated margin, and it's otherwise too close to tell if one is within that margin. Signs are counted likewise. A percentage is null where the mean size is within the margin. Agreement between methods doesn't show that they're right.", "quantities": [{"quantity": "the vertical ionisation energy, in eV", "methods_and_checks": ["Single points in PySCF, in a triple-zeta basis with diffuse functions (quadruple zeta for CCSD(T)), on ωB97X-D3(BJ) structures, with a shared spin–orbit shift and, unless the value is vertical, zero-point energy. A member may never have been made. The check that follows covers only the members that are marked as within it. On 24 measured vertical ionisation energies of transition metals' compounds (d⁰ and d¹⁰ halides and oxides, metallocenes and two carbonyls), ωB97M-V is off by a mean of 0.22 eV (2.3%), which passes the limit of 5% that was set beforehand, as do its trends."], "members": [{"member": "MoO", "note": "In the reference determinant of B2GP-PLYP-D3(BJ), MoO⁺ at the neutral's structure is a mixture of spins (⟨S²⟩ is 4.06, against 3.75 for a pure quartet), which makes B2GP-PLYP-D3(BJ) less sure.", "ωB97M-V": 7.65, "PBE0-D3(BJ)": 7.73, "r²SCAN-D4": 7.72, "B2GP-PLYP-D3(BJ)": 7.6, "CCSD(T)": 7.46}, {"member": "MoOCl", "ωB97M-V": 8.44, "PBE0-D3(BJ)": 8.52, "r²SCAN-D4": 8.55, "B2GP-PLYP-D3(BJ)": 8.36, "CCSD(T)": 8.47}, {"member": "MoOCl2", "ωB97M-V": 9.66, "PBE0-D3(BJ)": 9.53, "r²SCAN-D4": 9.23, "B2GP-PLYP-D3(BJ)": 9.29, "CCSD(T)": 9.41}, {"member": "MoOCl3", "ωB97M-V": 9.19, "PBE0-D3(BJ)": 8.99, "r²SCAN-D4": 8.67, "B2GP-PLYP-D3(BJ)": 8.61, "CCSD(T)": 8.86}, {"member": "MoOCl4", "ωB97M-V": 11.12, "PBE0-D3(BJ)": 10.69, "r²SCAN-D4": 10.43, "B2GP-PLYP-D3(BJ)": 10.93, "CCSD(T)": 10.9}], "agreement": {"margin": 0.05, "all methods": {"on_each_member's_sign": {"agree": 5, "disagree": 0}, "on_each_pair's_order": {"agree": 10, "disagree": 0}}, "PBE0-D3(BJ) against ωB97M-V": {"on_each_member's_sign": {"agree": 5, "disagree": 0}, "on_each_pair's_order": {"agree": 10, "disagree": 0}, "mean_difference": -0.12, "mean_absolute_difference_as_percent_of_the_mean_size": 2.0, "mean_absolute_difference_in_changes_between_members_as_percent_of_their_mean_size": 15.9}, "r²SCAN-D4 against ωB97M-V": {"on_each_member's_sign": {"agree": 5, "disagree": 0}, "on_each_pair's_order": {"agree": 10, "disagree": 0}, "mean_difference": -0.292, "mean_absolute_difference_as_percent_of_the_mean_size": 4.0, "mean_absolute_difference_in_changes_between_members_as_percent_of_their_mean_size": 26.8}, "B2GP-PLYP-D3(BJ) against ωB97M-V": {"on_each_member's_sign": {"agree": 5, "disagree": 0}, "on_each_pair's_order": {"agree": 10, "disagree": 0}, "mean_difference": -0.254, "mean_absolute_difference_as_percent_of_the_mean_size": 2.8, "mean_absolute_difference_in_changes_between_members_as_percent_of_their_mean_size": 16.5}, "CCSD(T) against ωB97M-V": {"on_each_member's_sign": {"agree": 5, "disagree": 0}, "on_each_pair's_order": {"agree": 10, "disagree": 0}, "mean_difference": -0.192, "mean_absolute_difference_as_percent_of_the_mean_size": 2.2, "mean_absolute_difference_in_changes_between_members_as_percent_of_their_mean_size": 9.6}}}, {"quantity": "the adiabatic ionisation energy, in eV", "methods_and_checks": ["Single points in PySCF, in a triple-zeta basis with diffuse functions (quadruple zeta for CCSD(T)), on ωB97X-D3(BJ) structures, with a shared spin–orbit shift and, unless the value is vertical, zero-point energy. A member may never have been made. Each ion has the lowest form that any start reached. Other isomers weren't searched for, and may lie lower. The check that follows covers only the members that are marked as within it. On 23 measured adiabatic ionisation energies of transition metals' compounds (small oxides, carbonyls, Cp compounds and three monofluorides), ωB97M-V is off by a mean of 0.22 eV (2.9%), which passes the limit of 5% that was set beforehand, as do its trends."], "members": [{"member": "MoO", "note": "It's within the check. The methods disagree on the spin of MoO⁺: the doublet is lower in ωB97M-V, by up to 0.10 eV. The relaxed MoO⁺ is taken as the quartet in every method.", "ωB97M-V": 7.53, "PBE0-D3(BJ)": 7.63, "r²SCAN-D4": 7.67, "B2GP-PLYP-D3(BJ)": 7.39, "CCSD(T)": 7.41}, {"member": "MoOCl", "ωB97M-V": 8.26, "PBE0-D3(BJ)": 8.33, "r²SCAN-D4": 8.37, "B2GP-PLYP-D3(BJ)": 8.21, "CCSD(T)": 8.35}, {"member": "MoOCl2", "ωB97M-V": 9.34, "PBE0-D3(BJ)": 9.2, "r²SCAN-D4": 8.97, "B2GP-PLYP-D3(BJ)": 9.02, "CCSD(T)": 9.2}, {"member": "MoOCl3", "ωB97M-V": 8.84, "PBE0-D3(BJ)": 8.66, "r²SCAN-D4": 8.43, "B2GP-PLYP-D3(BJ)": 8.4, "CCSD(T)": 8.62}, {"member": "MoOCl4", "ωB97M-V": 10.19, "PBE0-D3(BJ)": 10.06, "r²SCAN-D4": 10.06, "B2GP-PLYP-D3(BJ)": 10.11, "CCSD(T)": 10.2}], "agreement": {"margin": 0.05, "all methods": {"on_each_member's_sign": {"agree": 5, "disagree": 0}, "on_each_pair's_order": {"agree": 10, "disagree": 0}}, "PBE0-D3(BJ) against ωB97M-V": {"on_each_member's_sign": {"agree": 5, "disagree": 0}, "on_each_pair's_order": {"agree": 10, "disagree": 0}, "mean_difference": -0.056, "mean_absolute_difference_as_percent_of_the_mean_size": 1.4, "mean_absolute_difference_in_changes_between_members_as_percent_of_their_mean_size": 12.0}, "r²SCAN-D4 against ωB97M-V": {"on_each_member's_sign": {"agree": 5, "disagree": 0}, "on_each_pair's_order": {"agree": 10, "disagree": 0}, "mean_difference": -0.132, "mean_absolute_difference_as_percent_of_the_mean_size": 2.6, "mean_absolute_difference_in_changes_between_members_as_percent_of_their_mean_size": 24.7}, "B2GP-PLYP-D3(BJ) against ωB97M-V": {"on_each_member's_sign": {"agree": 5, "disagree": 0}, "on_each_pair's_order": {"agree": 10, "disagree": 0}, "mean_difference": -0.206, "mean_absolute_difference_as_percent_of_the_mean_size": 2.3, "mean_absolute_difference_in_changes_between_members_as_percent_of_their_mean_size": 15.9}, "CCSD(T) against ωB97M-V": {"on_each_member's_sign": {"agree": 5, "disagree": 0}, "on_each_pair's_order": {"agree": 10, "disagree": 0}, "mean_difference": -0.076, "mean_absolute_difference_as_percent_of_the_mean_size": 1.3, "mean_absolute_difference_in_changes_between_members_as_percent_of_their_mean_size": 12.0}}}, {"quantity": "the adiabatic electron affinity, in eV", "methods_and_checks": ["Single points in PySCF, in a triple-zeta basis with diffuse functions (quadruple zeta for CCSD(T)), on ωB97X-D3(BJ) structures, with a shared spin–orbit shift and, unless the value is vertical, zero-point energy. A member may never have been made. Each ion has the lowest form that any start reached. Other isomers weren't searched for, and may lie lower. The check that follows covers only the members that are marked as within it. On 36 measured adiabatic electron affinities of transition metals' compounds (mostly oxides and carbonyls, with only two halides), ωB97M-V is off by a mean of 0.20 eV (9.8%), which passes the limit of 12% that was set beforehand, as do its trends."], "members": [{"member": "MoO", "note": "It's within the check. The methods disagree on the spin of MoO⁻: the sextet is lower in PBE0-D3(BJ) and r²SCAN-D4, by up to 0.23 eV. The relaxed MoO⁻ is taken as the quartet in every method.", "ωB97M-V": 1.18, "PBE0-D3(BJ)": 0.92, "r²SCAN-D4": 0.88, "B2GP-PLYP-D3(BJ)": 1.05, "CCSD(T)": 1.24}, {"member": "MoOCl", "note": "The methods disagree on the spin of MoOCl⁻: the quintet is lower in PBE0-D3(BJ) and r²SCAN-D4, by up to 0.12 eV. The relaxed MoOCl⁻ is taken as the triplet in every method.", "ωB97M-V": 1.53, "PBE0-D3(BJ)": 1.29, "r²SCAN-D4": 1.26, "B2GP-PLYP-D3(BJ)": 1.45, "CCSD(T)": 1.51}, {"member": "MoOCl2", "ωB97M-V": 2.21, "PBE0-D3(BJ)": 1.97, "r²SCAN-D4": 1.91, "B2GP-PLYP-D3(BJ)": 2.07, "CCSD(T)": 2.15}, {"member": "MoOCl3", "ωB97M-V": 3.24, "PBE0-D3(BJ)": 3.02, "r²SCAN-D4": 2.81, "B2GP-PLYP-D3(BJ)": 2.9, "CCSD(T)": 3.07}, {"member": "MoOCl4", "ωB97M-V": 4.64, "PBE0-D3(BJ)": 4.33, "r²SCAN-D4": 4.06, "B2GP-PLYP-D3(BJ)": 4.19, "CCSD(T)": 4.45}], "agreement": {"margin": 0.05, "all methods": {"on_each_member's_sign": {"agree": 5, "disagree": 0}, "on_each_pair's_order": {"agree": 10, "disagree": 0}}, "PBE0-D3(BJ) against ωB97M-V": {"on_each_member's_sign": {"agree": 5, "disagree": 0}, "on_each_pair's_order": {"agree": 10, "disagree": 0}, "mean_difference": -0.254, "mean_absolute_difference_as_percent_of_the_mean_size": 9.9, "mean_absolute_difference_in_changes_between_members_as_percent_of_their_mean_size": 2.3}, "r²SCAN-D4 against ωB97M-V": {"on_each_member's_sign": {"agree": 5, "disagree": 0}, "on_each_pair's_order": {"agree": 10, "disagree": 0}, "mean_difference": -0.376, "mean_absolute_difference_as_percent_of_the_mean_size": 14.7, "mean_absolute_difference_in_changes_between_members_as_percent_of_their_mean_size": 8.7}, "B2GP-PLYP-D3(BJ) against ωB97M-V": {"on_each_member's_sign": {"agree": 5, "disagree": 0}, "on_each_pair's_order": {"agree": 10, "disagree": 0}, "mean_difference": -0.228, "mean_absolute_difference_as_percent_of_the_mean_size": 8.9, "mean_absolute_difference_in_changes_between_members_as_percent_of_their_mean_size": 11.0}, "CCSD(T) against ωB97M-V": {"on_each_member's_sign": {"agree": 5, "disagree": 0}, "on_each_pair's_order": {"agree": 10, "disagree": 0}, "mean_difference": -0.076, "mean_absolute_difference_as_percent_of_the_mean_size": 3.9, "mean_absolute_difference_in_changes_between_members_as_percent_of_their_mean_size": 7.5}}}, {"quantity": "the peak of the total cross section for ionisation by electrons, in Å²", "methods_and_checks": ["The binary-encounter-Bethe (BEB) model, on PySCF's Hartree–Fock orbitals with its threshold moved to DFT's ionisation energy, or on G₀W₀'s levels from ωB97X-D3(BJ). Both have core potentials beyond Ne. On 1 measured peak cross section of a transition metal's compound, BEB on Hartree–Fock's levels is off by 0.30 Å² (2.0%), but that is too few to judge."], "members": [{"member": "MoO", "BEB on Hartree–Fock's levels": 6.78, "BEB on G₀W₀'s levels": 7.77}, {"member": "MoOCl", "BEB on Hartree–Fock's levels": 8.7, "BEB on G₀W₀'s levels": 10.0}, {"member": "MoOCl2", "BEB on Hartree–Fock's levels": 11.0, "BEB on G₀W₀'s levels": 12.8}, {"member": "MoOCl3", "BEB on Hartree–Fock's levels": 13.4, "BEB on G₀W₀'s levels": 15.7}, {"member": "MoOCl4", "BEB on Hartree–Fock's levels": 16.2, "BEB on G₀W₀'s levels": 19.2}], "agreement": {"BEB on G₀W₀'s levels against BEB on Hartree–Fock's levels": {"on_each_member's_sign": {"agree": 5, "disagree": 0}, "on_each_pair's_order": {"agree": 10, "disagree": 0}, "mean_difference": 1.88, "mean_absolute_difference_as_percent_of_the_mean_size": 16.7, "mean_absolute_difference_in_changes_between_members_as_percent_of_their_mean_size": 21.3}}}, {"quantity": "the mean static electronic polarisability, in Å³", "methods_and_checks": ["ωB97M-V without its VV10 term, in PySCF, with all electrons in x2c-TZVPPall and diffuse functions. The polarisability is the electronic part alone, from the dipole in small static fields. The check that follows covers only the members that are marked as within it. On 16 measured polarisabilities (of hydrides, halides, three metallocenes and OsO4), ωB97M-V is off by a mean of 0.31 Å³ (3.6%), which passes the limit of 6% that was set beforehand, as do its trends."], "members": [{"member": "MoO", "ωB97M-V": 10.3}, {"member": "MoOCl", "ωB97M-V": 9.24}, {"member": "MoOCl2", "ωB97M-V": 10.3}, {"member": "MoOCl3", "ωB97M-V": 12.9}, {"member": "MoOCl4", "ωB97M-V": 16.2}]}]}